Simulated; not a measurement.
{"formula": "Cu2CdSiS4", "space_group": "Pmn2_1", "property": "core-level binding energy in X-ray photoemission", "of": {"line": "Cu 2p3/2"}, "method": {"name": "HSE06 without the valence electrons' spin–orbit coupling, with a core electron taken out of one atom in a supercell of 32 atoms, and the valence electrons relaxed (ΔSCF)", "program": "dft", "known_error": "In our tests without moments, this calculation in HSE06 put 15 measured lines of elements past Ti too low by 0.4 to 2.8 eV, so only differences between one element's crystals should be set against measurements."}, "notes": ["The hole leaves the supercell charged. The DFT code adds 0.36 eV for its periodic images, with the electrons' permittivity of 6.6 to 7.0 that it gives in r²SCAN.", "Counted from the valence band's top, an energy tells as much of that top as of the atom's charge, and a spectrum that is counted from the Fermi level would lie higher.", "The energies are the calculation's own, with no measured line to set their scale. In the supercell, the DFT code's search for a lower state of the electrons was off. Satellites, vibrations and surfaces are left out.", "The remaining notes are on the crystal's structure and ground state.", "r²SCAN puts Cu's and Ag's filled d levels too high, so such a compound's gap is typically 0.6 to 1.1 eV too narrow, and can close."], "values": {"binding_energy_from_the_valence_band_top_eV": 929.43, "counted_from": "the valence band's top"}, "structure": {"cell": {"a": 7.61, "b": 6.439, "c": 6.241}, "sites": [["Cu", "4b", 0.2485, 0.1752, 0], ["Cd", "2a", 0, 0.3469, 0.4969], ["Si", "2a", 0, 0.6809, 0.9934], ["S", "2a", 0, 0.3589, 0.9041], ["S", "2a", 0, 0.7086, 0.3359], ["S", "4b", 0.2238, 0.8405, 0.8653]], "relaxed_in": "r²SCAN", "starting_structure": "a calculated one from the Materials Project"}, "ground_state": {"method": "r²SCAN", "program": "dft", "energy_above_hull_meV_per_atom": 0, "magnetic_order": "none"}, "notes_on_the_results": {"notes": ["The same calculation in plain r²SCAN gives 935.47 eV. Part of that difference is the core's own, and alike in all of the element's crystals."]}, "run_times": {"this_property": ["HSE06 single point (16 atoms, 32 k-points): 73 s on 16 vCPUs (AMD EPYC).", "r²SCAN DFPT permittivity and Born charges with their ground state (16 atoms, 72 k-points, 640-point k-mesh for the field's response in a reduced basis): 2.9 min on 16 vCPUs (AMD EPYC).", "pydefect, image-charge correction: 1 s on 4 vCPUs (AMD EPYC).", "HSE06 ΔSCF core-level binding energy from a ground state and a spin-polarised core-hole run (32 atoms, 16 k-points): 15 min on 32 vCPUs (Intel Xeon).", "r²SCAN single point (16 atoms, 32 k-points): 8 s on 4 vCPUs (AMD EPYC).", "r²SCAN ΔSCF core-level binding energy from a ground state and a spin-polarised core-hole run (32 atoms, 16 k-points): 1.7 min on 16 vCPUs (Intel Xeon).", "Together these used 9.4 vCPU-hours."]}}